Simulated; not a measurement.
{"formula": "SrBePaN3", "space_group": "P2_1/m", "property": "spin–orbit splittings at the band edges", "method": {"name": "r²SCAN with spin–orbit coupling", "program": "dft", "known_error": "In our tests on 11 semiconductors with no atom heavier than tellurium, r²SCAN's split-off energies were typically 5% under the measured ones (in Carrier and Wei, arXiv:cond-mat/0403409), while its gaps are usually too narrow, and its spin splittings have had only one test against measurement (Sakano et al., arXiv:1205.3005)."}, "notes": ["The bands, and so the gap, were made self-consistent with spin–orbit coupling, with no atom moved.", "The crystal has an inversion, which with time reversal keeps every level twofold, so no band's spins are split.", "Coordinates of k are in the reciprocal axes of the conventional cell.", "The remaining notes are on the crystal's structure and ground state.", "Few compounds of Pa have been made, so a missing competing phase is likelier than usual.", "The gap in r²SCAN is typically 20 to 30% too narrow, by our tests.", "With spin–orbit coupling a gap in r²SCAN is usually too narrow, so it needn't be nearer the real one than the gap without."], "values": {"r²SCAN_gap_without_the_coupling_eV": 2.13, "r²SCAN_gap_with_the_coupling_eV": 1.96, "valence_top_at": "near k = (0.5, 0.46, 0)", "conduction_bottom_at": "zone-boundary point k = (0.5, 0, −0.5)", "valence_spin_splitting_meV": 0, "valence_spin_splitting_coefficient_α_eV_Å": 0, "conduction_spin_splitting_meV": 0, "conduction_spin_splitting_coefficient_α_eV_Å": 0}, "structure": {"cell": {"a": 7.098, "b": 3.468, "c": 7.391, "beta": 102.24}, "sites": [["Sr", "2e", 0.226, 0.25, 0.1798], ["Be", "2e", 0.5986, 0.25, 0.0671], ["Pa", "2e", 0.1821, 0.25, 0.6645], ["N", "2e", 0.4808, 0.25, 0.847], ["N", "2e", 0.8415, 0.25, 0.1386], ["N", "2e", 0.853, 0.25, 0.5498]], "relaxed_in": "r²SCAN", "starting_structure": "a calculated one from the Alexandria database"}, "ground_state": {"method": "r²SCAN", "program": "dft", "energy_above_hull_meV_per_atom": 46, "magnetic_order": "none"}, "notes_on_the_results": {"notes": ["Without the coupling, neither edge is a threefold level that lies clear of the other bands, so no split-off energy is given."]}, "run_times": {"this_property": ["r²SCAN+SOC single point with band energies (12 atoms, 48 k-points, with a search for the band edges over many further k-points): 20 s on 16 vCPUs (Intel Xeon)."]}}